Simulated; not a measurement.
{"formula": "GaAlO3", "space_group": "R32", "property": "point defect", "of": {"defect": "interstitial Al"}, "method": {"name": "r²SCAN supercell at one k-point, searched from several starting structures in PBEsol, corrected for its size, and set against HSE06's band edges, with the energies of the states that are stable or nearly so from a larger supercell of 190 atoms", "program": "VASP 6.6.1, with our DFT code for the band edges and the permittivity, and pydefect 0.10.1 for the correction", "known_error": "This sort of defect wasn't checked systematically, but donors' levels deeper than 0.1 eV were 0.4 eV from measured ones on average, and anion vacancies' 0.6 eV; formation energies were 0.5 eV off for Schottky and Frenkel pairs, nearly all in halides, and a like calculation of neutral oxygen vacancies was 0.8 eV off; those tests had no larger supercell."}, "notes": ["Charges from +3 to +1 were calculated, in a supercell of 80 atoms whose images lie 9.8 Å apart. There, at one mean-value k-point, away from Γ, VASP relaxed twelve defect structures with PBEsol, and then, with r²SCAN, the best at each charge that the defect held. A relaxation stops, often at its first step in the second functional, once it is predicted to gain under 4 meV more in the first or 8 meV in the second, and that gain is counted. One that runs out of steps may have up to 50 meV left. The size correction (after Kumagai and Oba) uses a static permittivity of 10.7 to 14.9 by axis.", "The remaining notes are on the crystal's structure and ground state.", "The gap in r²SCAN is typically 20 to 30% too narrow, by our tests."], "caution": "Some of these results are doubtful; see the notes after them.", "values": {"host_band_gap_eV": 6.02, "stable_charges": null, "transition_levels": [{"charges": "+3/+2", "above_valence_band_eV": null, "below_conduction_band_eV": null}, {"charges": "+2/+1", "above_valence_band_eV": null, "below_conduction_band_eV": null}, {"charges": "+1/0", "above_valence_band_eV": 5.99, "below_conduction_band_eV": 0.03, "kind": "shallow donor"}], "formation_energy_with_fermi_level_at_valence_band_top_eV": {"+3": -6.55, "+2": null, "+1": 4.02, "0": 10.01}, "formation_energy_with_fermi_level_in_mid_gap_eV": 2.49, "growth_for_these_energies": {"favours_the_defect": "most", "chemical_potentials_from_elements_at_0_K_eV": {"Al": -3.23}, "in_equilibrium_with": ["the phases into which the crystal would decompose, in its place", "solid Al₂O₃ from the Materials Project", "solid GaO from our own calculations"]}, "opposite_growth": {"chemical_potentials_from_elements_at_0_K_eV": {"Al": -6.62}, "in_equilibrium_with": ["the phases into which the crystal would decompose, in its place", "O₂ gas at 1000 K and 1 bar", "solid Ga₂O₃ from the Materials Project"], "adds_to_formation_energy_eV": 3.39}, "unpaired_electrons": {"+3": 0, "+2": 1, "+1": 0}}, "structure": {"cell": {"a": 4.876, "c": 13.212}, "sites": [["Ga", "6c", 0, 0, 0.1043], ["Al", "6c", 0, 0, 0.3971], ["O", "9d", 0.3165, 0, 0], ["O", "9e", 0.7055, 0, 0.5]], "relaxed_in": "r²SCAN", "starting_structure": "an ordered model of a disordered alloy, made by putting other elements into a structure from the Materials Project or the Crystallography Open Database and relaxing it with the learned potential PET-OMat"}, "ground_state": {"method": "r²SCAN", "program": "our DFT code", "energy_above_hull_meV_per_atom": 20, "magnetic_order": "none"}, "notes_on_the_results": {"notes": ["Aligned by the mean electrostatic potential, HSE06's valence-band top lies 0.85 eV below r²SCAN's, and its conduction-band bottom 0.22 eV above r²SCAN's, whose gap is 4.96 eV with the supercell's settings. Unless it is said below, a deep level stays put while those edges move, so its depth changes by that edge's shift.", "With r²SCAN, VASP also relaxed the states that are stable or nearly so in a larger supercell, of 190 atoms whose images lie 13.0 Å apart, and corrected them likewise. That changed their energies by +0.04 eV at +3, −0.04 eV at +2 with the electron trapped and −0.16 eV at +1. The results include those changes, while the structures, the relaxation that follows a capture and any other state's energy are the first cell's. Counting from the valence-band top, the first cell alone gave (+3/+2) at 4.81 eV; (+2/+1) unsettled at 5.97 eV; (+1/0) shallow, about 0.032 eV from the conduction-band bottom by a hydrogen-like model. Not all of that is settled.", "The charges' crossing (+3/+1) lies 5.29 eV above the valence-band top. The level (+1/0) is shallow: no supercell had that charge, and a hydrogen-like model with a calculated band mass of 0.34 free-electron masses binds it by roughly 0.032 eV.", "At a charge of +3, it has 6 O at 1.88 Å. At a charge of +1, it has 6 O at 1.99 to 2.02 Å and 1 Ga at 2.20 Å. At a charge of +2 the defect has the localised electron. 44% of its orbital is on one Ga, with 31% in all on three O nearby. The Ga's 6 bonds to O, of 1.88 to 2.05 Å, lengthen by between 0.02 and 0.27 Å.", "These energies put the crystal 20 meV per atom above its competing phases of other formulas, which is within the functional's error, so it is taken as level with them, which narrows the chemical potentials' range or fixes them. From its element at 0 K, whatever else that would form, it costs 3.23 eV less.", "The following capture's numbers are only for information, and aren't settled, since the energy of one of its two charges isn't. At a charge of +2 the defect can capture a hole from the valence-band top, which frees 4.73 eV. The atoms then move, by 2.2 amu^½ Å in mass-weighted distance, and give 2.14 eV to phonons, so the emission peaks at 2.59 eV. Of that relaxation, 0.47 eV is the correction for the cell's size, mostly for the ions' polarisation beyond it. The motion and its forces are only those within the cell. By the forces that set off that motion, the phonons' mean energy is 69 meV, and so the Huang–Rhys factor is 31. That makes the band 0.91 eV wide at half its height in the cold, and 0.97 eV at 300 K. The two states' parabolas cross 0.78 eV up, which is the classical barrier to capture without light. Any error in HSE06's gap passes into these energies.", "No run was made at a charge of 0, so a deeper state there isn't ruled out. No run was made at a negative charge, since the search stops where PBEsol shows no level of the defect's own for more electrons, so such a state isn't ruled out.", "At a charge of +2 the electron is loosely trapped. In our tests such ones came out up to 1.1 eV deeper than in HSE06, so that charge's energy and levels aren't settled.", "These numbers aren't settled, and are only for information. The charges that came out stable are +3, +2, +1 and 0. With the Fermi level at the valence-band top, the formation energy came out at −1.82 eV at a charge of +2. A localised carrier's energy is from an orbital of the distorted cell without it, and moves with its band edge from r²SCAN to HSE06. Counted from the valence-band top, the runs put the level (+3/+2) at 4.73 eV and the level (+2/+1) at 5.84 eV.", "O₂ is taken as no richer than at 1000 K and 1 bar, and all else is at 0 K. With the Fermi level less than 2.18 eV above the valence-band top its energy is below zero, so it would form until it had pushed the Fermi level back.", "The size correction reaches 2.1 eV in the first supercell, so the energy at a charge of +3 is less sure. Only its likeliest places were calculated, so a lower one may have been missed. Only the nearest neighbours are listed, so longer bonds may be left out. HSE06 often makes so wide a gap too narrow, by a few tenths of an eV or, in the widest, by over 2 eV, so levels may lie further from one edge or both than is given, and one just inside the true gap may be missed. The edges' error also passes into the formation energies of charged states, and of those with a shallow or localised carrier."]}, "run_times": {"this_property": ["Our DFT code, r²SCAN single point (10 atoms, 100 k-points): 5 s on 4 vCPUs (AMD EPYC).", "Our DFT code, HSE06 single point with band energies (10 atoms, 4×4×4 k-mesh, bands at 3 k-points): 18 s on 16 vCPUs (AMD EPYC).", "Our DFT code, r²SCAN single point with band energies (10 atoms, 6×6×6 k-mesh, bands at 4 k-points): 8 s on 4 vCPUs (AMD EPYC).", "Our DFT code, r²SCAN DFPT Γ-point phonons, permittivity and Born charges with their ground state (10 atoms, 100 k-points, further k-points of its own for the field's response): 11 s on 16 vCPUs (AMD EPYC).", "pydefect, finite-size charge corrections, 22 runs: 2 to 5 s each on 4 vCPUs (AMD EPYC), summing to 62 s.", "Its runs, timed or not, include those on the perfect crystal, and any on an element, but not those behind its hull of competing phases."]}}